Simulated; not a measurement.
{"formula": "Rb4AgCl6", "space_group": "P4/mnc", "property": "magnetic ground state among collinear orders", "method": {"name": "r²SCAN+rVV10", "program": "dft", "known_error": "On insulators without a U in our tests, it told rightly whether a magnet has a net moment or is an antiferromagnet in 124 of 135, missed measured ordered moments by 0.4 μB on average, and gave an order to 9 of 22 that really have none. Its competing phases and elements may have used any of our builds. Put on one zero, their energies agreed within 0.13 meV per atom in nine of ten, but about one magnetic run in fifty ended in another state."}, "notes": ["The moments are spins alone, and a site's is that within a sphere whose radius is about 0.4 of its atom's shortest bond.", "A label such as Cl1 counts that element's sites, in the structure's order.", "Without a U, the gap in r²SCAN+rVV10 of a compound with moments on an open d shell can be several times too narrow."], "caution": "Some of these results are doubtful; see the notes after them.", "structure": {"cell": {"a": 8.625, "c": 8.786}, "sites": [["Rb", "8g", 0.1536, 0.6536, 0.25], ["Ag", "2a", 0, 0, 0], ["Cl", "4e", 0, 0, 0.2745], ["Cl", "8h", 0.1176, 0.3064, 0]], "relaxed_in": "r²SCAN+rVV10", "starting_structure": "a calculated one from the Alexandria database"}, "values": {"magnetic_order": "antiferromagnetic", "kind_of_order_is_decided_in_this_method": true, "net_moment_μB_per_formula_unit": 0.0, "site_moments_μB": {"Ag": [0.37, -0.37], "Cl1": [0.13, -0.13], "Cl2": [0.06, -0.06]}, "list_of_orders": [{"order": "the ground state's order (spins opposed in all of the Ag–Ag pairs at 7.52 Å)", "energy_meV_per_magnetic_atom": -2.7}, {"order": "spins opposed in half of the Ag–Ag pairs at 7.52 Å", "energy_meV_per_magnetic_atom": -1.4}, {"order": "parallel spins", "energy_meV_per_magnetic_atom": 0}, {"order": "no moments", "energy_meV_per_magnetic_atom": 98}]}, "ground_state": {"method": "r²SCAN+rVV10", "program": "dft", "energy_above_hull_meV_per_atom": 35}, "notes_on_the_results": {"notes": ["By their coarse meshes of k-points, the list's energies can be several meV off.", "Spins are opposed in all of the Ag–Ag pairs at 7.52 Å and in none at 8.63 Å. The spins form alternating (001) layers, 4.4 Å apart. With its spins parallel, the net moment is 1.00 μB per formula unit, which counts the spin outside the spheres too.", "This is the lowest state found from four collinear starts. The list's distances and energies, per Ag, are from rougher runs with fewer k-points, on the structure relaxed from parallel spins. With the full k-points, and relaxed only where that promised a gain, this state lies 2.7 meV per Ag below parallel spins. Relaxing this order promised next to no gain, so its structure is the one to which the parallel start relaxed. In the list, the state at +98 is a metal."]}}